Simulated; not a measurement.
{"formula": "HfCl2F2", "space_group": "P2/c", "property": "effective masses", "method": {"name": "r²SCAN+rVV10 without spin–orbit coupling or phonons, as the bare bands' conductivity masses, averaged over each edge's carriers at 300 K", "program": "The DFT code and BoltzTraP2 26.3.1", "known_error": "We have no test on bands as narrow as its holes', whose masses depend strongly on the functional, and whose real carriers often hop as small polarons, while in our tests the electrons' masses of 12 semiconductors were 8% off HSE06's."}, "notes": ["A carrier's mass is the harmonic mean over directions.", "The distance to the next band is the least at one k-point, among the states within 0.1 eV of the edge.", "The remaining notes are on the crystal's structure and ground state.", "The gap of a halide in r²SCAN+rVV10 is typically 25 to 35% too narrow, by our tests."], "values": {"electron_mass_mₑ": 2.7, "electron_masses_by_direction_mₑ": {"at 13° from [101]": 1.6, "at 9° from [10−1]": 3.8, "along b": 4.3}, "electron_density_of_states_mass_mₑ": 2.6, "effective_density_of_conduction_states_at_300_K_per_cm3": 1.1e+20, "conduction_bottom_at": "Γ", "distance_to_the_next_conduction_band_eV": 0.09, "hole_mass_mₑ": 3.4, "hole_masses_by_direction_mₑ": {"at 4° from [101]": 1.2, "along [10−1]": 32, "along b": 47}, "hole_density_of_states_mass_mₑ": 11, "effective_density_of_valence_states_at_300_K_per_cm3": 9.3e+20, "valence_top_at": "Γ", "distance_to_the_next_valence_band_eV": 0.0}, "structure": {"cell": {"a": 5.582, "b": 7.813, "c": 5.173, "beta": 97.79}, "sites": [["Hf", "2e", 0, 0.1458, 0.25], ["Cl", "4g", 0.2745, 0.3323, 0.4726], ["F", "4g", 0.1848, 0.0717, 0.9579]], "relaxed_in": "r²SCAN+rVV10", "starting_structure": "a calculated one, made by putting other elements into a structure from the Materials Project or the Crystallography Open Database and relaxing it with the learned potential PET-OMat"}, "ground_state": {"method": "r²SCAN+rVV10", "program": "dft", "energy_above_hull_meV_per_atom": 92, "magnetic_order": "none"}, "run_times": {"this_property": ["r²SCAN+rVV10 single point with band energies, 5 runs (10 atoms, 40 k-points): from 7 s (bands at 78 k-points) to 19 s (bands at 320 k-points) on 16 vCPUs (Intel Xeon), summing to 66 s.", "r²SCAN+rVV10 single point with band energies (10 atoms, 40 k-points, bands at 12 k-points): 12 s on 4 vCPUs (Intel Xeon).", "BoltzTraP2, band interpolation and Boltzmann transport (10 atoms, 8 bands, 604 irreducible k-points): 32 s on 4 vCPUs (AMD EPYC).", "Together these used 21 vCPU-minutes."]}}